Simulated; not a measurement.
{"formula": "Mg4ZnO5", "space_group": "C2/m", "property": "point defect", "of": {"defect": "Li on Mg's site", "site": ["Mg", "4i", 0.2017, 0, 0.7996]}, "method": {"name": "HSE06 supercell at one k-point, with the atoms held where r²SCAN left them after a search in PBEsol, and corrected for its size", "program": "VASP 6.6.1, with our DFT code for the band gap and the permittivities, and pydefect 0.10.1 for the correction", "known_error": "Only two deep acceptors' levels were checked, which were 0.06 and 0.13 eV deeper than measured; it binds localised holes less deeply than our study in r²SCAN, by up to 2 eV in the widest gaps."}, "notes": ["Only the nearest neighbours are listed, so longer bonds may be left out.", "The remaining notes are on the crystal's structure and ground state.", "The gap in r²SCAN is typically 20 to 30% too narrow, by our tests."], "caution": "Some of these results are doubtful; see the notes after them.", "values": {"host_band_gap_eV": 5.4, "stable_charges": [0, -1], "further_charges_may_be_stable": true, "transition_levels": [{"charges": "0/-1", "above_valence_band_eV": null, "below_conduction_band_eV": null}]}, "structure": {"cell": {"a": 9.89, "b": 2.984, "c": 7.304, "beta": 119.53}, "sites": [["Mg", "4i", 0.2017, 0, 0.7996], ["Mg", "4i", 0.4016, 0, 0.602], ["Zn", "2a", 0, 0, 0], ["O", "2c", 0, 0, 0.5], ["O", "4i", 0.2013, 0, 0.303], ["O", "4i", 0.3974, 0, 0.1022]], "relaxed_in": "r²SCAN", "starting_structure": "a calculated one from the Alexandria database"}, "ground_state": {"method": "r²SCAN", "program": "our DFT code", "energy_above_hull_meV_per_atom": 18, "magnetic_order": "none"}, "notes_on_the_results": {"notes": ["Charges from +1 to −1 were calculated, in a supercell of 100 atoms whose images lie 9.9 Å apart. There, at one mean-value k-point, away from Γ, VASP relaxed ten defect structures with PBEsol, and then, with r²SCAN, the best at each charge that the defect held. A relaxation stops, often at its first step in the second functional, once it is predicted to gain under 4 meV more in the first or 8 meV in the second, and that gain is counted. One that runs out of steps may have up to 50 meV left. The size correction (after Kumagai and Oba) uses a static permittivity of 11.5 to 12.3 by axis. Of two sites it is on the one that is lowest at a charge of −1, by 0.03 eV in PBEsol. Its other charges were started only there, and on another site its levels may differ.", "VASP then ran HSE06 on two of the defect's structures and on the perfect cell, with the atoms held. Those are the states that were stable in r²SCAN or might become so, and the hybrid hasn't tested any other charge. The valence-band top is the perfect cell's highest level, moved by r²SCAN's step from its k-point to the true top, and the gap of 5.4 eV is HSE06's by our DFT code.", "As the Fermi level rises through the gap, the defect's charge goes from 0 to −1. (0/−1) isn't settled: at a charge of 0, the study in r²SCAN, with self-interaction taken out, traps its hole, and the hybrid binds it less than that study does, and by under 0.6 eV if at all, on a structure from that study. It isn't known whether the defect can turn positive.", "Counting from the valence-band top, the study from r²SCAN's energies, in the same gap, has (0/−1) at 1.10 eV. That study's energy at a charge of 0 isn't plain r²SCAN's, whose self-interaction tends to spread a carrier. The trapped hole's energy is taken from its orbital, as calculated in the same structure without that carrier.", "At a charge of −1, it has 6 O at 2.12 to 2.19 Å, where Mg had 6 O at 2.10 Å.", "With self-interaction taken out, the study in r²SCAN traps a hole 1.10 eV from the valence-band top, at a charge of 0. Methods can differ by half an eV or more on such a carrier, even on one structure.", "These further numbers aren't settled. A state at a charge of 0 isn't counted, since a carrier is bound less than in r²SCAN with its self-interaction taken out. If it is counted, then by HSE06's own states, at 0 and −1, (0/−1) lies 0.41 eV above the valence-band top. The energy of so spread a hole depends on the cell. At its one k-point, the perfect crystal's highest filled level lies 0.06 eV below the valence-band top, and the hole gains up to 0.14 eV by exchange with itself.", "No starting structure put a second hole into the first one's distortion, so a state with two may lie lower than any here, which would deepen its level or add one.", "HSE06 often makes so wide a gap too narrow, by a few tenths of an eV or, in the widest, by over 2 eV, so levels may lie further from one edge or both than is given, and one just inside the true gap may be missed."]}, "run_times": {"this_property": ["Our DFT code, r²SCAN single point (10 atoms, 108 k-points): 5 s on 4 vCPUs (Intel Xeon 6975P-C).", "Our DFT code, HSE06 single point with band energies (10 atoms, 81 k-points, bands at 4 k-points): 25 s on 16 vCPUs (AMD EPYC).", "Our DFT code, r²SCAN single point with band energies (10 atoms, 225 k-points, bands at 4 k-points): 6 s on 4 vCPUs (AMD EPYC 9R45).", "Our DFT code, r²SCAN DFPT Γ-point phonons, permittivity and Born charges with their ground state (10 atoms, 108 k-points, further k-points of its own for the field's response): 68 s on 4 vCPUs (Intel Xeon Platinum 8488C).", "pydefect, finite-size charge corrections, 16 runs: 2 to 5 s each on 4 vCPUs (AMD EPYC), summing to 47 s.", "Its runs, timed or not, include those on the perfect crystal, and the semilocal search for the defect's structures."]}}